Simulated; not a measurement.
{"conductor": "Cu (fcc)", "grain_boundary": "asymmetric 19.1° tilt boundary about [111], (-1 5 -4)/(-1 2 -1)", "series": ["Asymmetric tilt boundaries about [111] in Cu (fcc)", "The asymmetric 19.1° tilt boundary about [111], (-1 5 -4)/(-1 2 -1) in cubic conductors"], "method_of_the_energies": "Plane-wave PAW DFT in our DFT code, at 0 K, without vibrations or spin–orbit coupling. The periodic cell has 338 atoms, and two boundaries about 16 Å apart, which an inversion makes alike. r²SCAN relaxed its atoms (to 0.015 eV/Å, on a like mesh, and without the program's test for saddles) and its third vector. The energies are single points on a mesh of 56 k-points in the whole zone, in 2 layers along the normal, with a Gaussian smearing of 0.15 eV extrapolated to none, and with the search for lower electronic states on. Those in PBEsol and RPBE are on r²SCAN's structures, scaled evenly to each method's own bulk volume. The plane waves fade out smoothly around 450 eV in r²SCAN, 450 eV in PBEsol and 450 eV in RPBE. The boundary's energy is the excess over the perfect crystal, strained as each grain is, on the same k-points in the plane, so that much of their error cancels.", "method_of_the_resistance": "Landauer transmission at zero bias between two semi-infinite perfect crystals, from plane-wave PAW DFT in our DFT code, in r²SCAN, PBEsol and LAK (the meta-GGA of Lebeda, Aschebrock and Kümmel), all on one structure. The junction's potential comes from a slab of 499 atoms, with about 15 Å or more of each crystal, k-points that span 38 Å or more, a Gaussian smearing of 0.1 eV and no search for lower electronic states. Each crystal's potential comes from a bulk run of its own. The plane waves fade out smoothly around 450 eV in r²SCAN, 360 eV in PBEsol and 570 eV in LAK. The conductance per area, G, is averaged over the electrons' energies at 300 K, with the atoms at rest, and is summed over 50 inequivalent k-points in r²SCAN, on a fixed mesh of 16×6. With G₁ and G₂ the perfect crystals' ballistic conductances, the specific resistance is 1/G − (1/G₁ + 1/G₂)/2, a formula that takes the arriving electrons' directions to be randomised. 1 fΩ m² is 10⁻¹⁵ Ω m². The junction is one boundary of the periodic cell, cut midway to the next on each side, and not relaxed again. The program's second, refined self-consistent run was left out.", "structure_found_by": "Learned potentials only proposed the structures. 2 independent searches, and one more from their best, made 933 trials on the learned NEP89 and PET-MAD-XS, many with annealing, that varied the grains' slide and the boundary's number of atoms. The learned PET-MAD ranked the best. r²SCAN relaxed 5 candidates, and this is the lowest that ended soundly, as the relaxation's mesh ranked them. No larger repeat was tried, and the search kept the boundary to a layer about 10 Å thick.", "tests": "These tests began from our usual meshes, which have a single layer of k-points along the normal. We tested one randomly drawn high-angle boundary in each of nine conductors, in r²SCAN. Grains about 1.7 times as thick changed the energy by at most 3%. Outside MoSi2, they changed the resistance by 4% in Cu and by under 2% in the rest. In six, 18 Å of each crystal in place of 11, and a finer sum over k-points, each changed the resistance by under 1%. MoSi2's changed by 7% with a longer slab and by 2% with a finer sum. Searches twice as long, from other seeds, changed the energy by at most 1.9% for eight boundaries in elemental metals and eight in compounds, but two of their resistances by 5 and 9%. For one boundary each in CoAl, RhAl, IrAl, NiSi and NiSi2, 22 Å of each crystal in place of 15 changed the resistance by at most 0.4%, though a crystal's potential had strayed by up to 0.5 eV. On 15 ordered grain boundaries in 11 conductors, 25 Å of each crystal in the slab changed the resistance by at most 0.5%. As a second code, SIESTA with TBtrans repeated 21 of our smaller general boundaries and faults in PBEsol, on the same structures and by the same formula. Of those, 9 had guests, and all were drawn at random. Our DFT code's whole resistance differed from SIESTA's by a median 0.9%, and by at most 19%.", "lab_check": "This method missed its lab check. As a share of what measured polycrystals show for each boundary crossed, which is itself uncertain by up to twofold, the median resistance of three to five clean general boundaries was about 110% in Al, 30% in Cu and 30% in Ni. Against less certain measurements it was about 110% in Ag, 50% in Au and 90% in Mo. In Zn the search gave too few boundaries to compare. Earlier studies by this method missed too, as real boundaries in bulk metals resisted more than the calculated ones. These energies haven't been compared with measurements.", "geometry": {"chosen": "As one of a series of tilts about [111], with unlike planes on the two sides.", "lower grain": {"plane": "(-1 5 -4)", "along_x": "[-1 -1 -1]"}, "upper grain": {"plane": "(-1 2 -1)", "along_x": "[-1 -1 -1]"}, "disorientation_deg": 19.1, "that_smallest_equivalent_rotation's_axis_from_the_boundary's_normal_deg": 90, "within_Brandon's_limit_of": "Σ21, at 2.7° from it", "largest_strain_of_either_grain_in_the_plane_percent": 0.4, "r²SCAN_lattice_constants_A": [3.576, 3.576, 3.576]}, "doubts": ["Some of these results are doubtful; see the notes after them."], "energy_J_m2": {"r²SCAN": 0.9, "PBEsol": 0.93, "RPBE": 0.73}, "resistance": {"r²SCAN": {"specific_resistance_fOhm_m2": 0.15, "conductance_per_fOhm_m2": 0.9785, "perfect_crystal's_ballistic_conductance_per_fOhm_m2": {"lower grain": 1.16, "upper grain": 1.13}, "percent_of_channels_reflected": {"lower grain": 15.9, "upper grain": 13.4}, "percent_that_must_reflect_for_want_of_a_channel_at_the_same_wavevector_of_this_cell": {"lower grain": 3.0, "upper grain": 0.0}, "change_in_the_resistance_on_every_other_k_point_percent": -0.2}, "PBEsol": {"specific_resistance_fOhm_m2": 0.149, "conductance_per_fOhm_m2": 0.9793, "perfect_crystal's_ballistic_conductance_per_fOhm_m2": {"lower grain": 1.16, "upper grain": 1.13}, "percent_of_channels_reflected": {"lower grain": 15.9, "upper grain": 13.4}, "percent_that_must_reflect_for_want_of_a_channel_at_the_same_wavevector_of_this_cell": {"lower grain": 3.0, "upper grain": 1.0}, "change_in_the_resistance_on_every_other_k_point_percent": 0.8}, "LAK": {"specific_resistance_fOhm_m2": 0.153, "conductance_per_fOhm_m2": 0.973, "perfect_crystal's_ballistic_conductance_per_fOhm_m2": {"lower grain": 1.16, "upper grain": 1.13}, "percent_of_channels_reflected": {"lower grain": 16.1, "upper grain": 13.6}, "percent_that_must_reflect_for_want_of_a_channel_at_the_same_wavevector_of_this_cell": {"lower grain": 3.0, "upper grain": 0.0}, "change_in_the_resistance_on_every_other_k_point_percent": -0.1}}, "its_range_across_methods_as_percent_of_their_mean": 2.2, "resistivity_that_one_such_boundary_across_a_line_every_10_nm_would_add_uOhm_cm": {"r²SCAN": 1.5, "PBEsol": 1.49, "LAK": 1.53}, "resistance_over_that_of_a_wall_that_scatters_every_electron_at_random": {"r²SCAN": 0.17, "PBEsol": 0.17, "LAK": 0.17}, "another_form_of_this_boundary": {"about": "In r²SCAN, the next form, as the relaxation's mesh ranked them.", "energy_J_m2": 0.9, "specific_resistance_fOhm_m2": 0.147}, "the_boundary": {"about": "In r²SCAN, against the perfect crystal with as many atoms. An atom is disturbed if its dozen or so nearest neighbours lie, as a root mean square, over 0.25 Å from their places on either side.", "repeat's_area_A2": 124.8, "excess_volume_A3_per_A2": 0.24, "disturbed_atoms_per_nm2": 40.1, "thickness_of_their_layer_A": 7.1, "change_in_pairs_within_3.05_A_per_nm2": {"Cu–Cu": -11.2}, "shortest_distances_A": {"Cu–Cu": {"here": 2.27, "in_the_bulk": 2.53}}, "roomiest_hole's_distance_to_its_atoms_A": {"here": 1.98, "in_the_bulk": 1.79}}, "structure": {"repeat_in_the_plane_A": [[6.1932, 0.0, 0.0], [0.0, 20.1476, 0.0]], "lower_crystal": {"fills_the_heights_below_A": 0.0, "vectors_A": [[-6.1932, 0.0, 0.0], [0.0, -6.7159, 0.0], [-2.0635, 1.4389, 0.2753]], "atoms_A": [["Cu", 1.032, 19.428, -0.138]]}, "atoms_between_A": [["Cu", 5.08, 7.415, -0.121], ["Cu", 5.163, 0.705, 0.101], ["Cu", 3.03, 8.859, 0.262], ["Cu", 3.102, 2.146, 0.312], ["Cu", 5.208, 14.168, 0.433], ["Cu", 1.047, 3.615, 0.465], ["Cu", 3.097, 15.587, 0.705], ["Cu", 1.018, 10.317, 0.709], ["Cu", 5.138, 5.031, 0.712], ["Cu", 1.033, 17.053, 0.802], ["Cu", 3.013, 6.456, 0.944], ["Cu", 5.2, 18.494, 1.056], ["Cu", 5.195, 11.778, 1.154], ["Cu", 3.145, 19.96, 1.265], ["Cu", 0.919, 7.892, 1.274], ["Cu", 1.069, 1.239, 1.459], ["Cu", 3.139, 13.215, 1.544], ["Cu", 5.189, 2.629, 1.669], ["Cu", 5.065, 9.343, 1.672], ["Cu", 1.034, 14.624, 1.817], ["Cu", 3.114, 4.081, 1.826], ["Cu", 0.994, 5.505, 2.094], ["Cu", 5.126, 16.055, 2.11], ["Cu", 3.057, 10.796, 2.134], ["Cu", 3.152, 17.592, 2.14], ["Cu", 5.054, 6.916, 2.32], ["Cu", 1.12, 19.037, 2.391], ["Cu", 1.032, 12.241, 2.579], ["Cu", 5.233, 0.309, 2.64], ["Cu", 2.948, 8.355, 2.658], ["Cu", 3.134, 1.745, 2.865], ["Cu", 5.149, 13.679, 2.978], ["Cu", 1.08, 3.182, 2.99], ["Cu", 0.913, 9.803, 3.08], ["Cu", 1.069, 16.654, 3.179], ["Cu", 5.212, 4.505, 3.215], ["Cu", 3.035, 15.078, 3.3], ["Cu", 3.049, 5.956, 3.411], ["Cu", 5.276, 18.114, 3.522], ["Cu", 5.099, 11.239, 3.569], ["Cu", 0.878, 7.364, 3.701], ["Cu", 3.217, 19.584, 3.803], ["Cu", 1.087, 0.803, 4.004], ["Cu", 4.99, 8.764, 4.032], ["Cu", 3.069, 12.662, 4.037], ["Cu", 5.163, 2.193, 4.261], ["Cu", 3.178, 3.716, 4.37], ["Cu", 0.96, 14.055, 4.406], ["Cu", 2.974, 10.19, 4.502], ["Cu", 3.214, 17.221, 4.51], ["Cu", 5.104, 6.305, 4.737], ["Cu", 1.156, 5.171, 4.764], ["Cu", 5.02, 15.448, 4.824], ["Cu", 1.159, 18.669, 4.898], ["Cu", 0.967, 11.606, 5.011], ["Cu", 2.878, 7.714, 5.034], ["Cu", 5.253, 20.086, 5.279], ["Cu", 1.085, 2.781, 5.372], ["Cu", 0.874, 9.109, 5.406], ["Cu", 1.145, 16.247, 5.439], ["Cu", 3.087, 1.303, 5.502], ["Cu", 5.107, 12.994, 5.527], ["Cu", 5.271, 4.136, 5.802], ["Cu", 5.295, 17.676, 5.906], ["Cu", 5.08, 10.467, 5.924], ["Cu", 2.935, 14.262, 6.02], ["Cu", 5.017, 7.967, 6.308], ["Cu", 3.21, 19.082, 6.357], ["Cu", 3.334, 5.871, 6.435], ["Cu", 3.055, 11.799, 6.472], ["Cu", 3.065, 3.48, 6.748], ["Cu", 3.269, 16.538, 6.759], ["Cu", 1.056, 0.314, 6.777], ["Cu", 3.021, 9.288, 6.8], ["Cu", 0.945, 13.012, 7.099], ["Cu", 4.898, 1.614, 7.204], ["Cu", 1.21, 7.547, 7.21], ["Cu", 1.051, 5.048, 7.247], ["Cu", 1.166, 17.941, 7.305], ["Cu", 1.012, 10.529, 7.35], ["Cu", 1.109, 15.367, 7.528], ["Cu", 0.93, 2.608, 7.648], ["Cu", 5.027, 14.29, 7.721], ["Cu", 5.24, 19.307, 7.85], ["Cu", 5.13, 11.809, 7.975], ["Cu", 5.272, 6.409, 8.057], ["Cu", 5.293, 16.723, 8.123], ["Cu", 5.124, 3.949, 8.174], ["Cu", 5.234, 9.266, 8.19], ["Cu", 3.027, 0.319, 8.473], ["Cu", 3.017, 13.018, 8.637], ["Cu", 3.24, 7.756, 8.687], ["Cu", 3.203, 18.006, 8.751], ["Cu", 3.103, 5.231, 8.783], ["Cu", 3.14, 10.521, 8.817], ["Cu", 3.156, 15.446, 8.874], ["Cu", 3.127, 2.688, 8.948], ["Cu", 1.161, 9.084, 9.419], ["Cu", 1.034, 19.209, 9.419], ["Cu", 1.105, 6.549, 9.475], ["Cu", 1.018, 11.691, 9.478], ["Cu", 0.985, 14.147, 9.536], ["Cu", 1.116, 16.726, 9.568], ["Cu", 1.052, 4.046, 9.597], ["Cu", 1.045, 1.455, 9.633], ["Cu", 5.086, 0.312, 10.085], ["Cu", 5.103, 12.959, 10.16], ["Cu", 5.249, 7.845, 10.211], ["Cu", 5.202, 17.989, 10.232], ["Cu", 5.198, 15.445, 10.237], ["Cu", 5.213, 10.446, 10.265], ["Cu", 5.192, 5.316, 10.278], ["Cu", 5.203, 2.762, 10.295], ["Cu", 3.17, 9.115, 10.907], ["Cu", 3.068, 19.215, 10.917], ["Cu", 3.145, 6.593, 10.94], ["Cu", 3.099, 11.692, 10.954], ["Cu", 3.082, 14.179, 10.975], ["Cu", 3.145, 16.719, 11.001], ["Cu", 3.135, 4.06, 11.024], ["Cu", 3.106, 1.51, 11.035], ["Cu", 1.079, 10.372, 11.651], ["Cu", 1.087, 7.863, 11.66], ["Cu", 1.013, 12.903, 11.689], ["Cu", 1.041, 17.95, 11.717], ["Cu", 1.049, 15.434, 11.718], ["Cu", 1.07, 5.347, 11.719], ["Cu", 0.99, 0.266, 11.727], ["Cu", 1.059, 2.802, 11.757], ["Cu", 5.202, 9.124, 12.404], ["Cu", 5.126, 19.201, 12.411], ["Cu", 5.16, 14.173, 12.413], ["Cu", 5.173, 11.663, 12.415], ["Cu", 5.194, 6.609, 12.425], ["Cu", 5.18, 16.694, 12.441], ["Cu", 5.161, 1.54, 12.446], ["Cu", 5.194, 4.074, 12.461], ["Cu", 3.123, 10.383, 13.121], ["Cu", 3.126, 7.868, 13.132], ["Cu", 3.1, 12.912, 13.157], ["Cu", 3.124, 5.348, 13.168], ["Cu", 3.107, 15.432, 13.175], ["Cu", 3.091, 17.949, 13.175], ["Cu", 3.075, 0.29, 13.189], ["Cu", 3.117, 2.813, 13.201], ["Cu", 1.057, 9.126, 13.862], ["Cu", 1.048, 11.637, 13.865], ["Cu", 1.053, 6.614, 13.883], ["Cu", 1.035, 14.161, 13.889], ["Cu", 1.054, 4.085, 13.912], ["Cu", 1.036, 16.683, 13.912], ["Cu", 1.011, 19.189, 13.917], ["Cu", 1.03, 1.555, 13.922], ["Cu", 5.178, 10.386, 14.601], ["Cu", 5.177, 7.871, 14.609], ["Cu", 5.17, 12.905, 14.615], ["Cu", 5.174, 5.347, 14.624], ["Cu", 5.165, 15.422, 14.627], ["Cu", 5.152, 17.94, 14.636], ["Cu", 5.149, 0.3, 14.639], ["Cu", 5.171, 2.82, 14.645], ["Cu", 3.113, 9.129, 15.329], ["Cu", 3.111, 11.642, 15.333], ["Cu", 3.104, 6.61, 15.341], ["Cu", 3.102, 14.164, 15.356], ["Cu", 3.104, 4.085, 15.367], ["Cu", 3.095, 16.685, 15.373], ["Cu", 3.093, 1.559, 15.382], ["Cu", 3.085, 19.194, 15.384]], "upper_crystal": {"fills_the_heights_above_A": 15.723, "vectors_A": [[0.0, 2.5184, 0.0], [-6.1932, 0.0, 0.0], [-2.0669, -1.2592, 0.7314]], "atoms_A": [["Cu", 3.101, 19.198, 15.357]]}}, "notes_on_the_results": {"doubts": ["Fewer than two of the independent searches ended on a form that r²SCAN puts within 0.03 J/m² of this one, so a lower one may well exist.", "A candidate that r²SCAN put 0.67 J/m² (75%) lower was set aside, since even a grain's middle had left the crystal's sites. That gain may come only from the cell's two boundaries meeting, but between thicker grains this one may spread further.", "Atoms in the middle between the two boundaries lie up to 0.3 Å from the crystal's sites, so the junction is strained where it meets the perfect crystals, and a longer cell may give other values.", "In r²SCAN, PBEsol and LAK: a crystal's potential in the slab strays from its bulk's by over 0.15 eV somewhere, so the slab may be too short."]}, "run_times": ["r²SCAN relaxation of the bulk, in our DFT code (1 atoms): 6 s on 16 vCPUs (AMD EPYC).", "r²SCAN relaxation of the two strained crystals, in our DFT code (1 atoms): 19 s on one H200.", "search for the boundary's low forms, on the learned potentials NEP89, PET-MAD-XS and PET-MAD, 3 runs: 2,930 to 4,053 s each on 32 vCPUs (AMD EPYC).", "r²SCAN relaxation of a form of the boundary, in our DFT code, 5 runs (321 to 356 atoms): 75 to 192 s each on one H100.", "r²SCAN single points of the grains' perfect crystals, in our DFT code (1 atoms): 36 s on 16 vCPUs (Intel Xeon).", "r²SCAN single point of the bicrystal, in our DFT code, 2 runs (338 to 340 atoms): 154 to 160 s each on one H100.", "r²SCAN single points of the grains' perfect crystals, in our DFT code (1 atoms): 13 s on one H100.", "PBEsol relaxation of the bulk, in our DFT code (1 atoms): 6 s on 16 vCPUs (AMD EPYC).", "PBEsol single point of the bicrystal, in our DFT code (338 atoms): 106 s on one H100.", "PBEsol single points of the grains' perfect crystals, in our DFT code (1 atoms): 12 s on one H100.", "RPBE relaxation of the bulk, in our DFT code (1 atoms): 6 s on 16 vCPUs (AMD EPYC).", "RPBE single point of the bicrystal, in our DFT code (338 atoms): 122 s on one H100.", "RPBE single points of the grains' perfect crystals, in our DFT code (1 atoms): 14 s on one H100.", "r²SCAN transmission in our DFT code, 2 runs (499 to 500 atoms): 392 to 397 s each on one H100.", "PBEsol transmission in our DFT code (499 atoms): 362 s on one H100.", "LAK transmission in our DFT code (499 atoms): 970 s on one H100."]}